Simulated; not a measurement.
{"formula": "TlUSeS2", "space_group": "Pmmn", "property": "Bader charges", "method": {"name": "r²SCAN+rVV10, with Bader's analysis of the density", "program": "our DFT code", "known_error": "In our tests on over 100 crystals, our DFT code's and VASP's mean charges of an element differed by 0.01 e in the median, and by about 0.3 e at most, in perchlorates, where our DFT code's match a calculation with all the electrons."}, "notes": ["A Bader charge is not an oxidation state: in a salt it's usually smaller, and in an alloy it also counts how the atoms share the space.", "Our own script averages the atoms' charges, and gives any maximum of the density on a bond between two like atoms of a non-metal or metalloid to those atoms.", "The values leave out spin–orbit coupling.", "The remaining notes are on the crystal's structure and ground state.", "A partly filled 5f shell has several states in r²SCAN, and a calculation can end in one that is up to 0.1 eV per atom above the lowest, with another gap and another ranking of the magnetic orders.", "The ground state's moments on uranium are the spins alone, without the orbital moments that spin–orbit coupling brings. The real moments on uranium, and their order, may be quite different, or they may vanish.", "r²SCAN puts the filled 5f levels of uranium too high and the empty ones too low, so the real gap may be much wider than r²SCAN's.", "With spin–orbit coupling a gap in r²SCAN+rVV10 is usually too narrow, so it needn't be nearer the real one than the gap without.", "r²SCAN+rVV10 can choose the wrong magnetic order, or give one to a crystal that really has none."], "caution": "The crystal's structure or ground state is in some doubt; see the notes after the results.", "structure": {"origin_choice": 2, "cell": {"a": 4.192, "b": 6.592, "c": 9.479}, "sites": [["Tl", "2a", 0.25, 0.25, 0.1202], ["U", "2b", 0.25, 0.75, 0.395], ["Se", "2b", 0.25, 0.75, 0.1139], ["S", "4e", 0.25, 0.5027, 0.6338]], "relaxed_in": "r²SCAN+rVV10", "starting_structure": "a calculated one from the Alexandria database"}, "values": {"mean_charges_e": {"Tl": 0.59, "U": 2.12, "Se": -0.77, "S": -0.97}, "mean_basin_volumes_Å3": {"Tl": 29.6, "U": 18.5, "Se": 31.9, "S": 25.5}}, "ground_state": {"method": "r²SCAN+rVV10", "program": "our DFT code", "energy_above_hull_meV_per_atom": 54, "magnetic_order": "ferromagnetic", "kind_of_order_is_decided_in_this_method": false}, "notes_on_the_results": {"notes": ["The remaining notes are on the crystal's structure and ground state.", "The crystal's relaxation moved far from the starting structure.", "The crystal's relaxation began in space group P2_1/m with 10 atoms in the primitive cell, and ended within 0.03 Å of the higher symmetry of space group Pmmn.", "The crystal's strongest bonds, judged by their lengths, formed layers before its relaxation, and now form a three-dimensional network.", "The magnetic order is undecided, since the lowest states are too close to rank with confidence."]}, "run_times": {"this_property": ["Our DFT code, r²SCAN+rVV10 single point with Bader charges (10 atoms, 144 k-points, spin-polarised): 70 s on 16 vCPUs (Intel Xeon)."]}}